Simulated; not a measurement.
{"formula": "La2MgNi4Sn3", "space_group": "P-4m2", "property": "Mössbauer parameters", "of": {"nucleus": "119Sn"}, "method": {"name": "r²SCAN", "program": "dft", "known_error": "In our tests its isomer shifts missed 27 measured ones by 0.12 mm/s on average, and its splittings were typically a quarter off, and too large for tin(II)."}, "notes": ["The parameters are for atoms at rest. Velocities are for the γ ray of 23.87 keV. The splitting has the sign of eQVzz, for the excited level's tabulated quadrupole moment Q of −132 mb (Stone, IAEA, INDC(NDS)-0833, 2021). A site's number counts its element's sites in the structure's order.", "The isomer shift is against CaSnO₃ or SnO₂, from the density at the nucleus by a straight line that is fitted to the measured shifts of 27 sites. How well it ranks similar crystals hasn't been tested.", "Spin–orbit coupling is left out, which can move the gradients at and beside Sn. In our tests it moved some heavy elements' by next to nothing, and Bi's in Bi₂Se₃ by over half."], "values": {"sites": {"Sn1": {"isomer_shift_mm_per_s": 1.61, "quadrupole_splitting_mm_per_s": -0.01, "Vzz_1e21_V_per_m2": 0.18, "asymmetry": 0, "Vzz_axis": "along c"}, "Sn2": {"isomer_shift_mm_per_s": 1.69, "quadrupole_splitting_mm_per_s": 0.07, "Vzz_1e21_V_per_m2": -0.77, "asymmetry": 0.65, "Vzz_axis": "at right angles to c"}}, "mean_isomer_shift_mm_per_s": 1.66}, "structure": {"cell": {"a": 4.446, "c": 10.187}, "sites": [["La", "2g", 0, 0.5, 0.2622], ["Mg", "1a", 0, 0, 0], ["Ni", "1c", 0.5, 0.5, 0.5], ["Ni", "1d", 0, 0, 0.5], ["Ni", "2g", 0, 0.5, 0.8711], ["Sn", "1b", 0.5, 0.5, 0], ["Sn", "2g", 0, 0.5, 0.6245]], "relaxed_in": "r²SCAN", "starting_structure": "a calculated one from the Alexandria database"}, "ground_state": {"method": "r²SCAN", "program": "dft", "energy_above_hull_meV_per_atom": 25, "magnetic_order": "none"}, "notes_on_the_results": {"notes": ["By Löwdin's projections, Sn1's valence shell holds 1.47 s and 3.46 p electrons, of which the p orbital along the axis of Vzz holds 1.08 electrons, and the two across it 1.19 each on average; Sn2's valence shell holds 1.41 s and 3.14 p electrons, of which the p orbital along the axis of Vzz holds 1.05 electrons, and the two across it 1.04 each on average. These counts move charge from anions to cations, so they compare only between sites with like neighbours, and to about 0.03 electron. In our tests an imbalance of under 0.2 electron followed the gradient poorly. In a few test crystals an s electron was worth about +3.6 mm/s of shift, and a p electron −0.4."]}, "run_times": {"this_property": ["r²SCAN single point with electric field gradients, 2 runs (10 atoms): 29 s (968 k-points) and 40 s (1,960 k-points) on 16 vCPUs (AMD EPYC).", "r²SCAN single point (10 atoms, 432 k-points): 56 s on 4 vCPUs (AMD EPYC).", "Together these used 22 vCPU-minutes."]}}